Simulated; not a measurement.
{"material": "amorphous SiO₂/largely crystalline HfO₂ with an oxide layer of 50% Ba and 50% V", "family": "dipole layers between amorphous silica and largely crystalline hafnia", "design": {"dopant": "Ba", "codopant": "V", "share": 50}, "added_cations_1e14_per_cm2": {"Ba": 3.63, "V": 3.63}, "method": "Learned potentials made this structure. NEP89 quenched the two films, and PET-MAD relaxed them, and then, with every mass set to 25 u, melted the middle of the stack at 5000 K, held it at 3200 K for 4.5 ps, cooled it to 1400 K in 9 ps and then to 100 K, and relaxed it. r²SCAN at 500 eV (PAW, Γ point, dipole correction) then relaxed it for up to 12 steps, towards 0.12 eV/Å. Atoms tagged 0 stayed where the potentials put them, and those tagged 2 moved as one body. The undoped stacks' and crystalline oxides' values were calculated beforehand in the DFT code, with the same PAW files. A threshold shift is the vacuum step of a blank, which is the same stack with a layer of HfO₂, less this stack's.", "check_against_measurements": "This method missed its check: for six elements, differences between mean shifts were 0.32 V off, where 0.25 was allowed and predicting no change gives 0.44. That supports a large change's direction, and not its size. The other quantities are unchecked. No measured shift was compared for Ba. No measured shift was compared for V.", "limits": "There is no silicon channel, gate metal or fixed charge, and the layer was put at the interface by hand. The potentials have no explicit long-range electrostatics. PET-MAD's energies favour large dipoles more than r²SCAN's do, so it probably exaggerates differences between layers. The slab's free faces can set its gap. The melt's height is fixed by an assumed volume for each oxide, which the added thickness mostly repeats.", "note": "This is one small glass. Its step scatters from glass to glass by 0.6 to 1.2 V, depending on the layer, so only the mean of many is a prediction. A state's shares are as the DFT code divides it among the atoms, and another division would give other shares.", "zero_of_the_shifts": "The blank only adds HfO₂ to HfO₂, which should shift nothing, yet its vacuum step lies 0.26 ± 0.05 V from that of the stack with no layer, for an unknown cause. So the zero of these shifts is unsure by about that much, and those from the blank were mostly more negative than the measured ones.", "threshold_shift_of_all_cells_V": {"mean": -0.621, "standard_error": 0.083, "cells": 127, "mean_from_the_stack_with_no_layer": -0.362}, "r2SCAN": {"vacuum_step_hafnia_less_silica_eV": -0.567, "slab_gap_eV": 2.067, "highest_filled_state_shares": {"O": 0.95, "Si": 0.0, "Hf": 0.05, "Ba": 0.0, "V": 0.0}, "lowest_empty_state_shares": {"O": 0.26, "Si": 0.0, "Hf": 0.04, "Ba": 0.0, "V": 0.7}, "threshold_shift_V": -0.349, "largest_force_left_eV_per_angstrom": 0.291, "dopants": {"Ba": {"effective_coordination_number": 6.15, "oxygen_bond_angstrom": 2.732, "share_of_its_oxygens_on_Si": 0.45, "share_of_its_oxygens_on_Hf": 0.5}, "V": {"effective_coordination_number": 3.88, "oxygen_bond_angstrom": 1.718, "share_of_its_oxygens_on_Si": 0.24, "share_of_its_oxygens_on_Hf": 0.53}}, "Si_O_Si_bridges": 43, "oxygens_on_one_Si": 11, "O_O_bonds": 0}, "structure_from_the_learned_potentials": {"cell_angstrom": [10.5, 10.5, 30.0], "elements": "O O O O O O O O O O Si O O Si O Si O Si Si Si O O Si O Si Si O O O O O O O O O Si Si Si Si O O O O Si Si Si Si O O O O O O Si O Si Si Si O Si Si O O O Si O O O O O O O O O Hf O O Hf O O O O Hf Hf O Hf Hf O O O O O O O Hf Hf Hf O O O Hf O O O O Hf O O O O O Hf Hf O O O O Hf O O O Hf Hf O O Hf Hf O O O Hf O Hf O O Hf Hf O Hf O Hf O O O Ba O O V O V Ba O O O O V Ba O O V O O Ba O O O", "tags": "1111110101100110011011001100011111101000000011001010110101000101010000002122121222221111211211111221122111122212122222112121221122222111112122111111111111111111111111", "positions_angstrom": [[1.45, 6.968, 13.435], [7.517, 9.026, 12.184], [9.427, 9.826, 10.822], [1.213, 0.507, 10.121], [5.978, 6.299, 13.378], [3.733, 7.357, 15.223], [4.453, 9.65, 6.825], [0.724, 10.376, 14.617], [8.537, 1.467, 6.377], [9.785, 5.51, 11.376], [8.859, 5.816, 10.086], [7.376, 3.233, 5.064], [0.946, 4.693, 7.066], [10.293, 3.018, 16.984], [5.947, 0.21, 10.724], [6.876, 3.673, 8.987], [5.668, 2.308, 6.589], [0.875, 3.23, 12.262], [1.246, 2.115, 10.293], [7.638, 4.477, 6.105], [7.602, 4.689, 10.057], [6.972, 2.134, 9.507], [7.037, 1.801, 5.849], [3.736, 7.984, 8.884], [2.578, 6.424, 14.451], [10.356, 10.252, 9.598], [4.227, 7.091, 6.478], [0.634, 2.072, 6.657], [2.06, 8.692, 6.959], [9.63, 5.879, 14.211], [8.068, 3.772, 14.954], [4.452, 5.989, 10.736], [5.354, 3.88, 12.339], [10.37, 2.72, 11.03], [5.573, 7.261, 17.435], [10.15, 5.696, 7.089], [8.843, 8.423, 11.46], [1.544, 3.213, 7.395], [5.978, 0.838, 9.236], [6.539, 0.26, 5.472], [0.088, 8.867, 8.791], [5.784, 6.479, 8.454], [7.687, 3.846, 7.603], [4.573, 2.698, 7.715], [6.043, 9.334, 11.614], [4.891, 7.124, 9.666], [0.469, 8.68, 7.209], [9.09, 5.178, 5.964], [5.665, 8.185, 10.574], [5.279, 3.87, 8.629], [0.731, 2.049, 13.328], [10.352, 9.984, 6.433], [2.243, 2.742, 11.441], [8.784, 5.121, 15.347], [9.738, 0.863, 8.564], [10.384, 1.287, 14.475], [5.798, 6.813, 6.847], [0.026, 6.199, 12.852], [4.536, 1.378, 8.671], [9.944, 0.983, 6.963], [3.575, 8.362, 7.295], [8.362, 7.358, 10.301], [6.461, 5.6, 6.018], [0.899, 4.662, 12.896], [6.073, 9.755, 6.688], [3.381, 0.363, 14.477], [9.519, 5.755, 8.583], [6.605, 8.215, 6.536], [3.15, 3.108, 7.054], [6.627, 10.364, 8.104], [1.504, 2.949, 8.983], [10.481, 7.232, 6.692], [4.437, 1.363, 23.119], [2.44, 10.062, 16.934], [0.934, 8.084, 24.509], [0.932, 9.338, 22.925], [9.84, 8.167, 20.65], [6.183, 5.5, 23.408], [3.332, 2.402, 20.036], [0.937, 6.613, 23.121], [6.183, 4.125, 24.878], [7.93, 9.34, 22.926], [9.684, 5.501, 23.408], [4.436, 2.833, 24.51], [4.716, 7.643, 20.182], [2.727, 1.37, 18.486], [9.751, 1.236, 19.134], [9.409, 5.342, 21.251], [7.934, 6.616, 23.118], [2.161, 7.831, 20.477], [5.763, 1.408, 14.426], [0.937, 4.087, 22.929], [4.236, 5.215, 19.219], [6.214, 10.248, 21.2], [9.297, 6.518, 19.658], [0.934, 9.449, 20.856], [3.996, 8.656, 17.24], [2.686, 1.685, 24.936], [2.684, 4.126, 24.887], [1.032, 0.227, 19.331], [7.862, 3.932, 20.818], [9.679, 1.686, 24.936], [2.686, 6.936, 24.936], [7.529, 7.725, 19.691], [10.002, 4.641, 16.614], [5.669, 6.302, 15.482], [6.122, 5.378, 21.246], [6.184, 9.376, 24.884], [7.934, 1.368, 23.11], [4.434, 6.615, 23.117], [2.727, 10.379, 21.333], [9.682, 0.25, 23.409], [4.456, 3.824, 20.758], [6.183, 6.934, 24.935], [9.684, 6.936, 24.934], [4.44, 9.339, 22.924], [4.431, 4.088, 22.927], [2.684, 0.25, 23.408], [5.152, 4.586, 15.86], [8.218, 10.424, 19.038], [0.933, 1.363, 23.125], [4.43, 9.482, 20.749], [4.436, 8.084, 24.508], [9.705, 0.105, 21.254], [2.684, 9.377, 24.877], [7.934, 2.834, 24.505], [5.982, 6.338, 19.365], [6.16, 2.966, 20.273], [7.934, 4.092, 22.923], [6.189, 1.683, 24.933], [7.933, 8.085, 24.509], [9.682, 4.128, 24.88], [6.186, 0.248, 23.408], [9.177, 2.597, 20.36], [3.805, 2.102, 17.125], [1.019, 6.322, 17.16], [8.063, 9.418, 20.735], [5.108, 9.502, 12.904], [0.934, 2.836, 24.513], [7.744, 5.181, 19.132], [2.685, 5.498, 23.413], [9.679, 9.378, 24.881], [9.801, 7.095, 17.825], [0.884, 2.591, 18.145], [6.429, 2.616, 16.903], [10.201, 10.192, 17.098], [2.844, 5.374, 21.231], [2.638, 6.328, 19.811], [8.862, 1.021, 14.283], [0.947, 9.65, 16.159], [8.014, 8.812, 16.857], [1.974, 5.442, 15.607], [0.92, 7.966, 15.97], [4.121, 10.026, 18.797], [0.391, 2.285, 15.685], [4.878, 5.427, 12.402], [7.64, 2.489, 12.69], [9.871, 7.729, 12.455], [3.502, 5.417, 13.482], [4.931, 10.448, 14.429], [8.956, 2.319, 17.553], [5.354, 9.538, 15.933], [3.21, 2.988, 14.811], [7.7, 6.232, 15.905], [1.112, 5.713, 19.201], [2.736, 7.188, 17.955]]}, "structure_after_r2SCAN": {"cell_angstrom": [10.5, 10.5, 30.0], "elements": "O O O O O O O O O O Si O O Si O Si O Si Si Si O O Si O Si Si O O O O O O O O O Si Si Si Si O O O O Si Si Si Si O O O O O O Si O Si Si Si O Si Si O O O Si O O O O O O O O O Hf O O Hf O O O O Hf Hf O Hf Hf O O O O O O O Hf Hf Hf O O O Hf O O O O Hf O O O O O Hf Hf O O O O Hf O O O Hf Hf O O Hf Hf O O O Hf O Hf O O Hf Hf O Hf O Hf O O O Ba O O V O V Ba O O O O V Ba O O V O O Ba O O O", "tags": "1111110101100110011011001100011111101000000011001010110101000101010000002122121222221111211211111221122111122212122222112121221122222111112122111111111111111111111111", "positions_angstrom": [[1.094, 6.642, 13.2], [7.355, 9.046, 12.15], [9.307, 9.788, 10.784], [1.088, 0.546, 10.168], [5.536, 5.996, 13.178], [3.284, 7.053, 14.981], [4.453, 9.65, 6.825], [0.11, 10.256, 14.24], [8.537, 1.467, 6.377], [9.7, 5.549, 11.266], [8.754, 5.855, 10.012], [7.376, 3.233, 5.064], [0.946, 4.693, 7.066], [9.616, 2.751, 16.649], [5.818, 0.11, 10.667], [6.876, 3.673, 8.987], [5.668, 2.308, 6.589], [-0.034, 3.021, 12.203], [0.967, 2.169, 10.272], [7.638, 4.477, 6.105], [7.512, 4.746, 10.023], [6.953, 2.129, 9.541], [7.037, 1.801, 5.849], [3.736, 7.984, 8.884], [2.168, 6.098, 14.252], [10.295, 10.231, 9.609], [4.227, 7.091, 6.478], [0.634, 2.072, 6.657], [2.06, 8.692, 6.959], [9.108, 5.918, 14.191], [7.641, 3.58, 14.532], [4.146, 5.863, 10.554], [4.949, 3.64, 11.98], [9.986, 2.818, 10.628], [4.995, 6.927, 17.11], [10.15, 5.696, 7.089], [8.669, 8.417, 11.42], [1.544, 3.213, 7.395], [5.978, 0.838, 9.236], [6.539, 0.26, 5.472], [0.088, 8.867, 8.791], [5.784, 6.479, 8.454], [7.687, 3.846, 7.603], [4.573, 2.698, 7.715], [5.869, 9.248, 11.588], [4.804, 7.032, 9.641], [0.469, 8.68, 7.209], [9.09, 5.178, 5.964], [5.541, 7.996, 10.676], [5.279, 3.87, 8.629], [-0.881, 1.782, 12.867], [10.352, 9.984, 6.433], [1.536, 2.558, 11.78], [8.238, 4.913, 15.108], [9.738, 0.863, 8.564], [9.509, 0.97, 14.293], [5.798, 6.813, 6.847], [-0.419, 6.064, 12.832], [4.536, 1.378, 8.671], [9.944, 0.983, 6.963], [3.575, 8.362, 7.295], [8.23, 7.387, 10.213], [6.461, 5.6, 6.018], [0.039, 4.316, 13.085], [6.073, 9.755, 6.688], [2.76, -0.002, 14.171], [9.519, 5.755, 8.583], [6.605, 8.215, 6.536], [3.15, 3.108, 7.054], [6.627, 10.364, 8.104], [1.504, 2.949, 8.983], [10.481, 7.232, 6.692], [3.656, 1.11, 22.785], [1.906, 9.693, 16.615], [0.154, 7.831, 24.175], [0.151, 9.085, 22.592], [9.074, 7.931, 20.302], [5.403, 5.246, 23.074], [2.541, 2.206, 19.784], [0.156, 6.36, 22.787], [5.402, 3.872, 24.545], [7.15, 9.087, 22.592], [8.903, 5.248, 23.075], [3.656, 2.579, 24.176], [3.905, 7.524, 19.43], [1.989, 1.11, 18.27], [9.014, 0.959, 18.765], [8.633, 5.102, 20.885], [7.153, 6.362, 22.785], [1.466, 7.621, 20.176], [4.994, 1.288, 14.445], [0.157, 3.834, 22.595], [3.497, 4.974, 18.88], [5.431, 9.969, 20.862], [8.505, 6.302, 19.3], [0.165, 9.183, 20.535], [3.463, 8.374, 17.222], [1.905, 1.432, 24.602], [1.903, 3.873, 24.553], [0.288, -0.056, 19.009], [7.113, 3.688, 20.481], [8.899, 1.433, 24.602], [1.906, 6.683, 24.603], [6.741, 7.422, 19.503], [9.392, 4.394, 16.366], [5.102, 5.913, 15.28], [5.344, 5.162, 20.915], [5.403, 9.123, 24.55], [7.154, 1.115, 22.776], [3.654, 6.362, 22.783], [1.951, 10.16, 21.007], [8.901, -0.003, 23.076], [3.678, 3.621, 20.449], [5.402, 6.681, 24.602], [8.904, 6.683, 24.601], [3.66, 9.086, 22.59], [3.651, 3.834, 22.594], [1.903, -0.003, 23.075], [4.599, 4.192, 15.677], [7.509, 10.116, 18.623], [0.153, 1.11, 22.792], [3.628, 9.215, 20.461], [3.655, 7.831, 24.174], [8.932, -0.136, 20.909], [1.904, 9.124, 24.544], [7.154, 2.581, 24.171], [5.277, 6.05, 19.001], [5.379, 2.766, 19.9], [7.154, 3.839, 22.589], [5.408, 1.43, 24.599], [7.153, 7.832, 24.176], [8.902, 3.875, 24.546], [5.406, -0.006, 23.074], [8.354, 2.32, 19.971], [3.02, 1.849, 16.886], [0.335, 6.125, 16.805], [7.297, 9.189, 20.371], [4.924, 9.447, 12.857], [0.154, 2.583, 24.179], [6.994, 4.905, 18.761], [1.904, 5.245, 23.079], [8.899, 9.124, 24.547], [9.129, 6.903, 17.516], [0.169, 2.291, 17.816], [5.611, 2.236, 16.996], [9.72, 9.995, 16.736], [2.121, 5.178, 20.901], [1.939, 6.111, 19.448], [8.039, 0.449, 14.518], [0.439, 9.438, 15.765], [7.567, 8.694, 16.066], [1.462, 5.189, 15.398], [0.257, 7.767, 15.594], [3.401, 9.95, 18.591], [-0.292, 2.091, 15.291], [4.449, 5.167, 12.18], [6.904, 2.051, 12.737], [9.527, 7.667, 12.504], [3.07, 5.069, 13.281], [4.33, 10.247, 14.357], [8.264, 2.05, 17.172], [4.712, 9.381, 15.872], [2.561, 2.704, 14.563], [7.095, 5.915, 15.709], [0.467, 5.457, 18.832], [2.017, 6.982, 17.618]]}, "run_times": ["melt and quench of 2 cells with the learned potential PET-MAD, 64 runs (166 atoms): 2,913 to 5,235 s each on 4 vCPUs (AMD EPYC, Intel Xeon).", "r²SCAN relaxation, 128 runs (166 atoms): 122 to 1,188 s each on 16 vCPUs (AMD EPYC, Intel Xeon).", "HSE06 single point, 4 runs (166 atoms): 581 to 1,053 s each on 16 vCPUs (AMD EPYC)."]}